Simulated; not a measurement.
{"formula": "IrSiTe", "space_group": "P2_1/c", "property": "quasiparticle band gap", "method": {"name": "G₀W₀ from r²SCAN, without phonons or spin–orbit coupling, but for the values that name the coupling", "program": "dft", "known_error": "In our tests on nine compounds of Fe, Co, Ni, Ru or Pt without moments, whose gaps are under 3 eV, G₀W₀ from r²SCAN missed the measured gap by 0.25 eV on average, and was usually too wide."}, "notes": ["For the gap with spin–orbit coupling, each band edge is moved as the coupling moves it in r²SCAN.", "The DFT code gives the quasiparticle levels, and our own scripts extrapolate them in plane waves and k-points and interpolate them onto a denser mesh of k-points.", "Coordinates of k are in the reciprocal axes of the conventional cell."], "caution": "Some of these results are doubtful; see the notes after them.", "structure": {"cell": {"a": 6.358, "b": 6.289, "c": 6.363, "beta": 113.54}, "sites": [["Ir", "4e", 0.2108, 0.016, 0.2058], ["Si", "4e", 0.143, 0.1477, 0.8328], ["Te", "4e", 0.3405, 0.6191, 0.1417]], "relaxed_in": "r²SCAN", "starting_structure": "a calculated one from the Alexandria database"}, "values": {"band_gap_eV": 1.45, "gap_type": "indirect", "valence_top_at": "near k = (0.09, 0, 0.36)", "conduction_bottom_at": "Γ", "least_direct_gap_eV": 1.68, "least_direct_gap_at": "near k = (0.13, 0.41, −0.47)", "numerical_error_eV": 0.08, "quasiparticle_weight_at_valence_top": 0.78, "quasiparticle_weight_at_conduction_bottom": 0.78, "gap_between_the_same_states_in_r²SCAN_eV": 1.13, "gap_between_the_same_states_with_bare_exchange_eV": 5.9, "band_gap_with_spin_orbit_eV": 1.44, "least_direct_gap_with_spin_orbit_eV": 1.66}, "ground_state": {"method": "r²SCAN", "program": "dft", "energy_above_hull_meV_per_atom": 0, "band_gap_eV": 1.13, "band_gap_with_spin_orbit_eV": 1.12, "magnetic_order": "none"}, "notes_on_the_results": {"notes": ["Those differ slightly, which adds to the error of any difference between the runs, and can by itself fail a check.", "On 32 k-points, with the screening and the empty bands cut off at 100 eV, G₀W₀'s gap is an unconverged 1.53 eV. Extrapolating the mesh, from 16 and 32 points, changes that by −0.01 eV. Extrapolating the basis, by runs with harder PAW files and cutoffs of up to 260 eV on a coarser mesh, and by a remainder that is fitted to higher cutoffs in small cells, changes it by −0.08 eV. An edge lies between the mesh's points, where the correction is interpolated. The numerical error is about ±0.08 eV, mostly from interpolating between the mesh's k-points.", "Spin–orbit coupling changes r²SCAN's gap by under 0.02 eV."]}, "run_times": {"this_property": ["G₀W₀@r²SCAN quasiparticle energies with their ground state, 2 runs (12 atoms, 604 bands, 100 eV screening cutoff): 20 s (4 k-points) and 43 s (16 k-points) on 4 vCPUs (Intel Xeon).", "G₀W₀@r²SCAN quasiparticle energies with their ground state (12 atoms, 32 k-points, 604 bands, 100 eV screening cutoff): 32 s on 16 vCPUs (Intel Xeon).", "G₀W₀@r²SCAN quasiparticle energies with their ground state, 2 runs (12 atoms, 4 k-points): 4.6 min (672 bands, 105 eV screening cutoff) and 9.1 min (1,225 bands, 165 eV screening cutoff) on 4 vCPUs (Intel Xeon).", "G₀W₀@r²SCAN quasiparticle energies with their ground state (12 atoms, 4 k-points, 2,323 bands, 260 eV screening cutoff): 26 min on 16 vCPUs (Intel Xeon).", "r²SCAN single point with band energies, 2 runs (12 atoms, 40 k-points): 10 s (bands at 8 k-points) and 10 s (bands at 3 k-points) on 4 vCPUs (Intel Xeon).", "r²SCAN+SOC single point with band energies (12 atoms, 40 k-points, with a search for the band edges over many further k-points): 14 s on 16 vCPUs (Intel Xeon).", "Together these used 8.3 vCPU-hours."]}}